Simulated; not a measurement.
{"formula": "RaFeTeO6", "space_group": "P312", "property": "orbital make-up of the electronic states", "method": {"name": "r²SCAN+U (U = 2.5 eV on Fe), with Löwdin's projections of the states", "program": "our DFT code", "known_error": "In our tests on eleven compounds of Cr to Ni, VASP's U, which acts on other orbitals than our DFT code's, gave the d states 1 to 9 points more of the valence edge, in one made the lowest empty state another band's, and moved the d states' centre up by up to 0.4 eV and the anion's p down by up to 0.6 in the five where those were compared, while another choice of orbitals often changes a share by 10 to 60% of itself."}, "notes": ["Our DFT code projects the states on free atoms' orbitals, made orthogonal by Löwdin's method, and our own script averages over energy, so counts and shares are approximate.", "A shell's centre is the mean energy of the middle 80% of its filled states, over all its element's atoms, and its marks are the means around their 10% and 90% points. Its count includes its share of the bonds, so a formally empty shell has one too.", "What a shell has below the lowest energy that is counted, as in the 2s bands of N, O and F, is left out, so its count can be short.", "Energies are from the valence-band top, and states are counted down to −12 eV, or −17 for Te 5s. A shell may have gaps between its marks, so its centre is a mean and needn't be a level. Weight in a distant band can pull a mark far out, and the centre too.", "The U lowers the filled states of the shell that it acts on and raises the empty ones, so these figures depend on its size.", "The shares of the highest filled and the lowest empty state are means over any states that are degenerate with them. Those within 0.3 eV can differ, since a flatter band nearby can outweigh that state.", "The rest of the states lies in shells that aren't named, such as most elements' outer s, or in no orbital, as between the atoms. Most metals' empty p shells aren't projected on, so their neighbours' counts and shares take in part of that weight.", "The empty d shell of Ra is projected on for the shares, and not for the counts.", "The d shell of Ra is wide enough to take in part of the neighbours' states, so its weight in the filled states can be too high.", "These states are calculated without spin–orbit coupling, which would split Te 5p.", "The remaining notes are on the crystal's structure and ground state.", "Nearly all the compounds of Ra from which the hull is built are copies of like elements' compounds, so a missing competing phase is likelier than usual.", "In our tests on oxides, the gap in r²SCAN with a U missed measured ones by 0.5 eV on average, and was about as often too wide as too narrow.", "r²SCAN+U can choose the wrong magnetic order, or give one to a crystal that really has none."], "caution": "The crystal's structure or ground state is in some doubt; see the notes after the results.", "structure": {"cell": {"a": 5.2, "c": 5.965}, "sites": [["Ra", "1a", 0, 0, 0], ["Fe", "1d", "1/3", "2/3", 0.5], ["Te", "1f", "2/3", "1/3", 0.5], ["O", "6l", -0.0038, 0.3892, 0.6843]], "relaxed_in": "r²SCAN+U (U = 2.5 eV on Fe)", "starting_structure": "a guess, made by putting other elements into another crystal's structure, with its cell estimated from like compounds, by learned potentials and a fit to DFT's volumes"}, "values": {"filled_shells": {"Fe 3d": {"electrons_per_atom": 5.6, "centre_eV": -5.81, "lower_mark_eV": -7.1, "upper_mark_eV": -2.2}, "Te 5s": {"electrons_per_atom": 0.7, "centre_eV": -9.62, "lower_mark_eV": -10.2, "upper_mark_eV": -8.1}, "Te 5p": {"electrons_per_atom": 1.2, "centre_eV": -5.47, "lower_mark_eV": -6.9, "upper_mark_eV": -3.7}, "O 2p": {"electrons_per_atom": 5.0, "centre_eV": -2.81, "lower_mark_eV": -6.2, "upper_mark_eV": -1.2}}, "shares_within_0.3_eV_of_the_valence_band_top_percent": {"O 2p": 80, "Fe 3d": 15, "Ra 6d": 1, "the rest": 3}, "shares_within_0.3_eV_of_the_conduction_band_bottom_percent": {"O 2p": 68, "Fe 3d": 25, "Ra 6d": 1, "Te 5p": 1, "the rest": 4}, "shares_of_the_highest_filled_state_percent": {"O 2p": 81, "Fe 3d": 15, "Ra 6d": 1, "the rest": 3}, "shares_of_the_lowest_empty_state_percent": {"O 2p": 65, "Fe 3d": 25, "Ra 6d": 3, "Te 5p": 1, "the rest": 5}, "other_spins_edge_below_the_valence_band_top_eV": 0.88, "other_spins_edge_above_the_conduction_band_bottom_eV": 1.32, "top_and_bottom_have_opposite_spins": false}, "ground_state": {"method": "r²SCAN+U", "program": "our DFT code", "energy_above_hull_meV_per_atom": 12, "magnetic_order": "ferromagnetic", "kind_of_order_is_decided_in_this_method": false}, "notes_on_the_results": {"notes": ["The remaining notes are on the crystal's structure and ground state.", "The magnetic order is undecided, since the lowest states are too close to rank with confidence.", "A distortion to a lower symmetry strains the crystal by up to 2.5% and shifts atoms by up to 0.09 Å, which is averaged out in the structure that is given.", "The electrons with a U may settle in several states, and this is the lowest that a search found in this cell."]}, "run_times": {"this_property": ["Our DFT code, r²SCAN+U single point with density of states, 2 runs (9 atoms, 245 k-points, 1,440-point k-mesh for the density of states, spin-polarised): 2.2 to 2.3 min each on 16 vCPUs (Intel Xeon).", "Of these, the runs added for the analysis of the shells (methods run: r²SCAN+U) used 36 vCPU-minutes.", "Of these, the runs added for the analysis of the band edges (methods run: r²SCAN+U) used 37 vCPU-minutes.", "A calculation may also rest on runs that weren't added for it."]}}